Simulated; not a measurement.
{"formula": "Hf3Pd2Ga4", "space_group": "C2/m", "property": "electric field gradients and quadrupole couplings", "method": {"name": "r²SCAN", "program": "our DFT code", "known_error": "In our tests on 74 crystals, 83 quadrupole couplings of various elements lay typically 10% from the measured ones, and within 25% four times in five, though small ones can be far off."}, "notes": ["The gradients are for atoms at rest. Vzz is the tensor's principal value of largest size. A coupling is the size of eQVzz/h, for the isotope's tabulated quadrupole moment Q (Stone, IAEA, INDC(NDS)-0833, 2021). A site's number counts its element's sites in the structure's order.", "Spin–orbit coupling is left out, which can move the gradients at and beside Hf. In our tests it moved some heavy elements' by next to nothing, and Bi's in Bi₂Se₃ by over half.", "The gradient at Pd is what is left of large parts that cancel. In our repeats of gradients over 0.3 × 10²¹ V/m² that passed our other checks, our DFT code's and VASP's sizes differed by over a quarter at 3 of 36 sites of Pd and 12 of 55 of Pt."], "caution": "Some of these results are doubtful; see the notes after them.", "structure": {"cell": {"a": 9.691, "b": 4.388, "c": 8.251, "beta": 119.43}, "sites": [["Hf", "2a", 0, 0, 0], ["Hf", "4i", 0.3388, 0, 0.3257], ["Pd", "4i", 0.3885, 0, 0.7236], ["Ga", "4i", 0.0808, 0, 0.4121], ["Ga", "4i", 0.2969, 0, 0.9619]], "relaxed_in": "r²SCAN", "starting_structure": "a calculated one from the Alexandria database"}, "values": {"sites": {"Hf1": {"Vzz_1e21_V_per_m2": -23.6, "asymmetry": 0.95, "isotope": "177Hf", "quadrupole_coupling_size_MHz": 1926, "highest_NQR_line_MHz": 373}, "Hf2": {"Vzz_1e21_V_per_m2": -23.3, "asymmetry": 0.5, "isotope": "177Hf", "quadrupole_coupling_size_MHz": 1899, "highest_NQR_line_MHz": 396}, "Pd": {"Vzz_1e21_V_per_m2": 4.14, "asymmetry": 0.28, "isotope": "105Pd", "quadrupole_coupling_size_MHz": 66.1, "highest_NQR_line_MHz": 19.6}, "Ga1": {"Vzz_1e21_V_per_m2": 7.82, "asymmetry": 0.78, "Vzz_axis": "towards a neighbouring Pd", "isotope": "69Ga", "quadrupole_coupling_size_MHz": 32.3, "highest_NQR_line_MHz": 17.7}, "Ga2": {"Vzz_1e21_V_per_m2": -5.96, "asymmetry": 0.65, "Vzz_axis": "towards a neighbouring Pd", "isotope": "69Ga", "quadrupole_coupling_size_MHz": 24.6, "highest_NQR_line_MHz": 13.2}}}, "ground_state": {"method": "r²SCAN", "program": "our DFT code", "energy_above_hull_meV_per_atom": 44, "magnetic_order": "none"}, "notes_on_the_results": {"notes": ["By Löwdin's projections, Ga1's p orbital along the axis of Vzz holds 0.72 electrons, and the two across it 0.87 each on average; Ga2's p orbital along the axis of Vzz holds 0.89 electrons, and the two across it 0.77 each on average. These counts move charge from anions to cations, so they compare only between sites with like neighbours, and to about 0.03 electron. In our tests an imbalance of under 0.2 electron followed the gradient poorly.", "At Hf1, Hf2 and Pd, a coarser mesh of k-points may change the gradient by up to a quarter, or by 0.04 × 10²¹ V/m² where it is small.", "Where the asymmetry is near 1, Vzz's sign and axis say little."]}, "run_times": {"this_property": ["Our DFT code, r²SCAN single point with electric field gradients, 2 runs (9 atoms): 32 s (1,344 k-points) and 60 s (3,000 k-points) on 16 vCPUs (AMD EPYC).", "Our DFT code, r²SCAN single point (9 atoms, 576 k-points): 24 s on 16 vCPUs (AMD EPYC).", "Together these used 31 vCPU-minutes."]}}